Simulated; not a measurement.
{"title": "Ga(CH₃)₃(g) → Ga(CH₃)₂* + CH₃*, at two bonded surface atoms (bare Ga and bare N) on GaN(10-10), strained by +1.5% in its plane", "sort": "dissociative adsorption", "process": "epitaxy on GaN from the vapour, or its doping, pretreatment or contamination", "equation": "Ga(CH₃)₃(g) → Ga(CH₃)₂* + CH₃*", "surface": "GaN(10-10), strained by +1.5% in its plane: the unreconstructed m-plane. It is clean. The site is two bonded surface atoms (Ga and N), which are bare. In the equation, * marks a group on the surface.", "molecules": ["trimethylgallium"], "series": [{"series": "dissociative adsorption, as the strain changes (reaction: Ga(CH₃)₃(g) → Ga(CH₃)₂* + CH₃*; crystal: GaN; face: (10-10); cover of the other sites: none; at two bonded surface atoms (bare Ga and bare N))", "what_changes": "the strain", "here": "strained by +1.5% in its plane"}, {"series": "dissociative adsorption, as the reaction changes (crystal: GaN; face: (10-10); cover of the other sites: none; strain: strained by +1.5% in its plane; at two bonded surface atoms (bare Ga and bare N))", "what_changes": "the reaction", "here": "Ga(CH₃)₃(g) → Ga(CH₃)₂* + CH₃*"}], "method": {"slab": "The slab has 6 atomic layers, and was built, before its strain, at the bulk's r²SCAN+rVV10 lattice constants. Its lowest two layers are held, as is the underside's ending of H. The top's reconstruction and cover were chosen, and weren't tested against others. For this record DFT relaxed all but the 48 held atoms of the slab's 112 (Ga₄₈N₄₈H₁₆), in a periodic cell of 12.90 by 10.50 Å at 90° (1.35 nm²) that is 25 Å high.", "dft": "Plane-wave PAW DFT in our DFT code, with a cutoff of 510 eV (around which the plane waves fade out), a 2×2 mesh of k-points shifted from Γ by 0.5 and 0.5 of a step, Gaussian smearing of 0.02 eV and a dipole correction. Each gas is one molecule in a box, at the same cutoff. Structures were converged on r²SCAN+rVV10's own forces, to 0.03 eV/Å unless a doubt says otherwise, by our optimiser, in which a learned potential only chooses the next point. Each energy is then a single point with a search for lower electronic states, magnetic ones included. The values in HSE06-D3(BJ), rev-vdW-DF2, RPBE and ωB97M-V are such single points on r²SCAN+rVV10's structures, and not those methods' own minima or saddles. RPBE has no dispersion term, so can put a state that dispersion binds, as it does a large adsorbed molecule, far too high.", "search": "Paths were searched with the potential PET-MAD (PET-MAD-S 1.6, learned from r²SCAN without spin), with D3(BJ) added. From 2 choices of reacting atoms it relaxed 119 poses with the bonds half made, tried to climb from 17 of them to saddles, and drove the bonds from 10 other starts, and found 7 paths, repeats included. The choices were of these sorts: Ga(CH₃)₂ goes to the Ga atom and CH₃ to the N atom; Ga(CH₃)₂ goes to the N atom and CH₃ to the Ga atom. One of the lowest paths was then tried in DFT. A lower path, or another reaction altogether, may exist. Any barrier between the gas and the path's start wasn't searched for in DFT.", "zero_point_terms": "They are harmonic, from the vibrations of 19 atoms at and around the reacting bonds, with all the others held. Each is for r²SCAN+rVV10's own states, and needn't suit a method whose value is between others."}, "known_errors": ["This sort of step missed our check against measurements. Against 3 measured activation energies of hydrides' and HCl's sticking on Si(001) and Ge(001), with zero-point terms added and the lowest of our mechanisms for each, r²SCAN+rVV10 was off by 0.33 eV on average (98% of their mean size), and too low in each. On the same structures the error was 0.26 eV (77%) in HSE06-D3(BJ), 0.21 eV (62%) in rev-vdW-DF2, 0.19 eV (57%) in RPBE. An apparent activation energy of sticking is only a rough measure of the saddle's energy from the gas.", "In 94 random steps of this kind, a second search with two to four times the tries found a path more than 0.1 eV lower, or one with no barrier, in 6, where barriers averaged 1.0 eV. Six slower ones hadn't ended, and neither search can find a mechanism that wasn't among its routes.", "On our structures, mostly of non-metals, VASP's single points repeated 133 of r²SCAN+rVV10's barriers to 0.008 eV on average (1% of their mean size), and 159 reaction energies to 0.012 eV (1%). A finer k-mesh moved such values by under 0.01 eV on average (under 1%), and by 0.17 eV at most.", "Energies are electronic ones, extrapolated to no smearing, with no zero-point, thermal or entropy terms and no spin–orbit coupling. They hold for this slab and coverage, and the slab's size wasn't varied for this case."], "reacting_bonds": {"site_and_mechanism": "Ga(CH₃)₂ goes to the N atom and CH₃ to the Ga atom", "bonds_to_form": ["Ga113–N6", "C114–Ga2"], "bonds_to_break": ["Ga113–C114"]}, "outcome": "No barrier was found along this path. DFT followed it downhill to the reacted state. It starts 0.46 eV below the reactants apart, with the gas's nearest atom 3.2 Å from one of the surface's. The gas can also stay whole, as the adsorbed complex, and the barrier from that is unknown.", "values": [{"quantity": "barrier from the path's start to its end", "definition": "No saddle was found, in r²SCAN+rVV10. The other methods didn't test that.", "eV": {"r²SCAN+rVV10": 0.0}}, {"quantity": "adsorption energy", "definition": "The energy of the adsorbed complex less that of the reactants apart. It's negative where the gas binds, before it reacts. Only places near the reacting sites were searched.", "eV": {"r²SCAN+rVV10": -1.61, "HSE06-D3(BJ)": -1.73, "rev-vdW-DF2": -1.29, "RPBE": -0.13, "ωB97M-V": -1.69}, "agreement": "The slab's 4 methods with dispersion agree on the sign, and span 0.44 eV, or 27% of r²SCAN+rVV10's value. RPBE, without dispersion, has the same sign as r²SCAN+rVV10.", "zero_point_term_to_add_eV": {"r²SCAN+rVV10": 0.03}}, {"quantity": "reaction energy", "definition": "The energy of the path's end less that of the reactants apart. It's negative where the step releases energy. The product is the minimum in which this path ends, and may not be the lowest.", "eV": {"r²SCAN+rVV10": -2.52, "HSE06-D3(BJ)": -2.65, "rev-vdW-DF2": -2.24, "RPBE": -1.18, "ωB97M-V": -2.59}, "agreement": "The slab's 4 methods with dispersion agree on the sign, and span 0.41 eV, or 16% of r²SCAN+rVV10's value. RPBE, without dispersion, has the same sign as r²SCAN+rVV10.", "zero_point_term_to_add_eV": {"r²SCAN+rVV10": 0.07}}], "states": {"about": "All of these are r²SCAN+rVV10's, unless a key names another method. An atom's number is its place in the cell, and a bonded neighbour is any atom within about 1.3 times the sum of the covalent radii, which at a saddle can be a mere contact. Energies count from the surface before the step, with any arriving gas far away. A slab's gap and edges are those of the whole thin slab at its k-points, surface states and underside included, so they aren't the material's own. Those points omit Γ, so they can overstate even the slab's gap, and serve only to compare states. Where a molecule has no bound empty level, its LUMO is a state of its box. The dipole is the whole cell's, and is positive where its positive end is on top.", "in_order": [{"state": "the surface before the step", "is": "a minimum", "bonded_neighbours_Å": {"Ga2": "N6 1.81, N22 1.91, N23 1.91", "N6": "Ga2 1.81, Ga26 1.89, Ga27 1.89"}, "bader_charges_e": {"Ga2": 1.54, "N6": -1.59}, "gap_eV": {"r²SCAN+rVV10": 2.52, "HSE06-D3(BJ)": 3.34}, "band_edges_from_the_vacuum_eV": {"r²SCAN+rVV10": {"highest_filled": -5.82, "lowest_empty": -3.3}, "HSE06-D3(BJ)": {"highest_filled": -6.21, "lowest_empty": -2.87}}, "dipole_e_Å": 0.17}, {"state": "the arriving gas", "is": "a molecule of GaC₃H₉", "lengths_Å": {"Ga113–C114": 1.96}, "bonded_neighbours_Å": {"Ga113": "C118 1.96, C114 1.96, C122 1.96", "C114": "H116 1.09, H117 1.09, H115 1.09, Ga113 1.96"}, "bader_charges_e": {"Ga113": 1.31, "C114": -0.41}, "homo_lumo_gap_eV": {"r²SCAN+rVV10": 5.45, "HSE06-D3(BJ)": 6.18}}, {"state": "the adsorbed complex", "is": "a minimum off the path, the lowest that was found with the gas whole, which may lie at another site", "energy_eV": -1.61, "lengths_Å": {"Ga113–C114": 2.01, "Ga113–N6": 2.09, "Ga113–Ga2": 3.26}, "bonded_neighbours_Å": {"Ga2": "N6 1.87, N22 1.91, N23 1.91", "N6": "Ga2 1.87, Ga27 1.93, Ga26 1.93, Ga113 2.09", "Ga113": "C122 2.01, C114 2.01, C118 2.01, N6 2.09", "C114": "H115 1.09, H116 1.10, H117 1.10, Ga113 2.01"}, "bader_charges_e": {"Ga2": 1.61, "N6": -1.63, "Ga113": 1.38, "C114": -0.4, "sum over the atoms from the gas": -0.11}, "gap_eV": {"r²SCAN+rVV10": 2.53, "HSE06-D3(BJ)": 3.37}, "dipole_e_Å": 0.04}, {"state": "the path's start", "is": "no minimum, but the point from which DFT's free relaxation began, as the potential's search placed it", "energy_eV": -0.46, "lengths_Å": {"Ga113–N6": 3.64, "C114–Ga2": 3.58, "Ga113–C114": 1.97}}, {"state": "the path's end", "is": "a minimum", "energy_eV": -2.52, "lengths_Å": {"Ga113–N6": 1.91, "C114–Ga2": 1.97, "Ga113–C114": 3.17}, "bonded_neighbours_Å": {"Ga2": "C114 1.97, N23 1.99, N22 1.99, N6 2.00", "N6": "Ga113 1.91, Ga26 1.95, Ga27 1.95, Ga2 2.00", "Ga113": "N6 1.91, C122 1.95, C118 1.97", "C114": "H117 1.09, H115 1.09, H116 1.10, Ga2 1.97"}, "bader_charges_e": {"Ga2": 1.56, "N6": -1.66, "Ga113": 1.38, "C114": -0.43, "sum over the atoms from the gas": 0.13}, "gap_eV": {"r²SCAN+rVV10": 2.54, "HSE06-D3(BJ)": 3.36}, "dipole_e_Å": 0.36}]}, "structures": {"about": "Positions in Å of the reacting groups and the atoms that hold them, with the vacuum along +z. The slab is periodic in its plane, so two bonded atoms may be printed a cell apart. The minima and saddles are r²SCAN+rVV10's.", "the path's start": "Ga2 4.83 2.75 13.61; N6 4.84 4.56 13.85; N22 3.23 1.93 12.98; N23 6.44 1.93 12.98; Ga26 3.23 5.20 13.06; Ga27 6.44 5.20 13.06; Ga113 4.79 3.86 17.43; C114 4.20 2.02 17.05; H115 3.99 1.60 18.05; H116 3.26 1.94 16.50; H117 4.94 1.36 16.60; C118 3.45 5.21 17.86; H119 3.18 5.08 18.92; H120 3.83 6.23 17.76; H121 2.54 5.10 17.27; C122 6.69 4.15 17.81; H123 7.26 4.34 16.89; H124 6.85 5.00 18.47; H125 7.13 3.26 18.28", "the path's end": "Ga2 4.83 2.60 13.98; N6 4.84 4.60 13.87; N22 3.25 1.96 12.96; N23 6.43 1.95 12.97; Ga26 3.21 5.20 12.99; Ga27 6.47 5.19 12.99; Ga113 4.87 5.21 15.68; C114 4.72 2.04 15.87; H115 5.69 2.10 16.38; H116 4.00 2.65 16.43; H117 4.39 1.00 15.90; C118 3.36 6.32 16.27; H119 3.23 6.22 17.35; H120 3.56 7.38 16.08; H121 2.44 6.02 15.76; C122 6.43 4.92 16.82; H123 7.22 4.38 16.30; H124 6.82 5.88 17.14; H125 6.13 4.37 17.71"}, "run_times": ["relaxations with the learned potential PET-MAD and D3(BJ) (112 atoms): 30 s on 8 vCPUs (AMD EPYC).", "search for the step's paths with the learned potential PET-MAD and D3(BJ) (125 atoms): 2,939 s on 16 vCPUs (AMD EPYC).", "r²SCAN+rVV10 relaxation in our DFT code, with the learned potential PET-MAD choosing the steps, 3 runs (112 to 125 atoms): 101 to 329 s each on 16 vCPUs (AMD EPYC, Intel Xeon).", "r²SCAN+rVV10 single point in our DFT code, with a search for lower electronic states, 5 runs (112 to 125 atoms): 153 to 432 s each on 16 vCPUs (AMD EPYC, Intel Xeon, Intel Xeon 6975P-C).", "r²SCAN+rVV10 relaxation of a molecule in our DFT code, with the learned potential PET-MAD choosing the steps (13 atoms): 19 s on 8 vCPUs (AMD EPYC).", "r²SCAN+rVV10 single point of a molecule in our DFT code, with a search for lower electronic states (13 atoms): 30 s on 8 vCPUs (AMD EPYC).", "r²SCAN+rVV10 search for saddles and their ends in our DFT code, with the learned potential PET-MAD choosing the steps (125 atoms): 470 s on 16 vCPUs (AMD EPYC).", "rev-vdW-DF2 single point of a molecule in our DFT code, with a search for lower electronic states (13 atoms): 15 s on 8 vCPUs (AMD EPYC).", "RPBE single point of a molecule in our DFT code, with a search for lower electronic states (13 atoms): 14 s on 8 vCPUs (AMD EPYC).", "HSE06-D3(BJ) single point of a molecule in our DFT code, with a search for lower electronic states (13 atoms): 25 s on 8 vCPUs (AMD EPYC).", "ωB97M-V single point of a molecule in our DFT code, with a search for lower electronic states (13 atoms): 55 s on 8 vCPUs (AMD EPYC).", "rev-vdW-DF2 single point in our DFT code, with a search for lower electronic states (112 atoms): 116 s on 16 vCPUs (Intel Xeon).", "RPBE single point in our DFT code, with a search for lower electronic states (112 atoms): 68 s on 16 vCPUs (AMD EPYC).", "HSE06-D3(BJ) single point in our DFT code, with a search for lower electronic states (112 atoms): 32 s on one H100.", "ωB97M-V single point in our DFT code, with a search for lower electronic states (112 atoms): 61 s on one H100.", "rev-vdW-DF2 single points on 2 structures in our DFT code, with a search for lower electronic states (125 atoms): 297 s on 16 vCPUs (Intel Xeon).", "RPBE single points on 2 structures in our DFT code, with a search for lower electronic states (125 atoms): 164 s on 16 vCPUs (AMD EPYC).", "HSE06-D3(BJ) single points on 2 structures in our DFT code, with a search for lower electronic states (125 atoms): 52 s on one H100.", "ωB97M-V single points on 2 structures in our DFT code, with a search for lower electronic states (125 atoms): 134 s on one H100.", "r²SCAN+rVV10 force constants by finite differences in our DFT code, 3 runs (112 to 125 atoms): 790 to 3,664 s each on 16 vCPUs (AMD EPYC, Intel Xeon, Intel Xeon 6975P-C).", "r²SCAN+rVV10 force constants by finite differences in our DFT code (13 atoms): 217 s on 8 vCPUs (AMD EPYC)."]}